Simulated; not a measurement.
{"fragment": "ScBr", "formula": "ScBr", "face": "ScSi(010)", "about": "Part of a network of reactions for the thermal atomic layer deposition of ScSi on itself. The slab was cut from the crystal at rev-vdW-DF2's lattice (a = 3.975, b = 9.870, c = 3.658 Å), and is 7.6 Å thick, with its lowest 50% of atoms held and Sc and Si outermost. In rev-vdW-DF2 it had the lowest surface energy of 26 endings of 9 low-index faces that aren't polar, each in its smallest cell, at chemical potentials midway between those of the film's equilibria with its two neighbouring solids. In rev-vdW-DF2's tests of this slab with Cl, CO and an adatom, a finer k-mesh than the energies' moved an energy of adsorption by up to 0.01 eV (0.6%), a wider cell (where the site was the same) by 0.007 eV (0.3%), and more held layers by 0.02 eV (1.1%), where the percentages are of those energies' mean size. Its low work function can bring the program's warning of density in the vacuum, but 7.5 Å more vacuum moved the energies of HN(CH₃)₂, CH₃ and Br by at most 0.001 eV (0.1% of their binding).", "method": "Plane-wave PAW DFT. rev-vdW-DF2 made the structures and vibrations, from starts that learned potentials proposed, and r²SCAN+rVV10, optB88-vdW and RPBE are single points on those structures. optB88-vdW is close kin to rev-vdW-DF2, so their agreement shows little, and RPBE has no dispersion, so it binds large fragments too weakly. A star marks what is adsorbed. Each fragment is alone in its cell on a clean face, where a film that grows is crowded and rough. Energies are electronic, with no zero-point energy unless they say so. The slab is Sc32Si32, with its lowest 32 atoms held, in a cell of 1.16 nm² by 22.5 Å, with a dipole correction. Its k-mesh is 2×2 shifted for structures and 3×3 for energies, which are extrapolated from a Gaussian smearing of 0.2 eV. Each energy had a search for lower electronic states. rev-vdW-DF2's also tested for a magnet, and the other methods have spin only where it found one. Free molecules and solids were relaxed in rev-vdW-DF2 too, in cells and meshes of their own, and each method has one cutoff for them and the slab. Atoms count as bonded within 1.22 times the sum of their covalent radii plus 0.1 Å, and hollows of different stacking aren't told apart. Wavenumbers are with the slab held still, so by the reduced mass the stretch of a bond to one of its atoms is too low, by up to about half where that atom is much the lighter.", "search": "The learned potential PET-MAD relaxed 40 starts, which were made by docking it at random sites. It then tried 16 changes to the lowest. Another learned potential relaxed 48 more starts. DFT relaxed 2 of the proposed structures.", "known_errors": ["Against 9 binding energies of H, O and small molecules on Ru, Rh and Ir, derived from measurements, the mean absolute error was 0.33 eV (29% of the mean size) in rev-vdW-DF2, 0.49 (43%) in r²SCAN+rVV10, 0.33 (29%) in optB88-vdW and 0.29 (25%) in RPBE. In rev-vdW-DF2, all of them were too strong. RPBE's error is mostly that of NH₃ and two alkanes, which it binds too weakly or not at all. In rev-vdW-DF2, 7 differences between them of over 0.2 eV (0.61 on average) were 25% off, and 100% had the right sign. So rev-vdW-DF2 missed our pass mark (0.2 eV and 25%, with differences under 50% off and 85% right in sign). Trends between faces are barely tested. No measured case had a halogen, a precursor or a large ligand, or was on Mo or a compound.", "In all 26 whole reactions that were checked against tabulated enthalpies (of metal halides, carbonyls and RuO₄), all four methods put the way from the gaseous precursor to the film too far uphill, by a mean 1.6 to 1.9 eV a molecule (47% to 57% of the mean size). Their spread doesn't show this error, and how it's shared among the steps is unknown.", "A random 75 early fragments were searched again, about three times as hard and from another seed. In rev-vdW-DF2 that found a state over 0.1 eV lower (3% of a mean formation energy) in 6 of them, by at most 0.8 eV. The larger ones among them had had about 50 to 65 starts on PET-MAD, where later ones have 112."], "formation_energy_eV": {"reaction": "Sc(solid) + HBr(g) → ScBr* + 0.5 H2(g)", "rev-vdW-DF2": -1.78, "r²SCAN+rVV10": -2.03, "optB88-vdW": -1.92, "RPBE": -1.48, "range": "0.55 eV, 31% of their mean size (0.25 eV without RPBE)", "signs": "agree"}, "in_rev-vdW-DF2": {"bonded": "Sc to 4 Sc and 1 Si; Br to 1 Sc", "bonds_to_the_slab_Å": {"Sc1–Si(s)": [2.58], "Sc1–Sc(s)": [3.29, 3.34, 3.36, 3.4], "Br2–Sc(s)": [2.73]}, "own_bonds_Å": {"Sc1–Br2": 2.61}, "bader_charge_e": -0.1, "bader_charges_e": {"Sc1": 0.66, "Br2": -0.76}, "work_function_eV": {"clean": 2.93, "with_it": 3.37}, "d_band_centre_of_the_bonded_atoms_when_clean_eV": 1.38, "moment_of_the_cell_μB": 0.75, "largest_move_of_a_slab_atom_Å": 0.11, "wavenumbers_cm-1": "33 55 67 103 193 232", "poses_and_their_eV_above_it_on_the_structures_mesh": [["Sc to 4 Sc and 1 Si; Br to 1 Sc", 0.0], ["Sc to 4 Sc and 1 Si; Br to 2 Sc", 0.08]], "structure_Å": "Sc1 0.00 0.00 2.09; Br2 0.03 -2.50 2.83; Si(s) -0.06 -0.04 -0.49; Sc(s) -2.73 0.00 0.07; Sc(s) 2.59 -0.01 0.06; Sc(s) 0.14 -2.71 0.11; Sc(s) -0.31 2.63 0.06"}, "run_times": ["a search for a fragment's poses with the learned potential PET-MAD (66 atoms): 104 s on 16 vCPUs (Intel Xeon).", "relaxations with a learned potential, and not DFT (66 atoms): 6 s on one shared H100.", "rev-vdW-DF2 relaxation of a slab, 3 runs (64 to 66 atoms): 66 to 329 s each on 16 vCPUs (Intel Xeon).", "rev-vdW-DF2 single point on a slab, with a search for lower electronic states, 4 runs (64 to 66 atoms): 38 to 619 s each on 16 vCPUs (AMD EPYC, Intel Xeon).", "r²SCAN+rVV10 single point on a slab, with a search for lower electronic states, 2 runs (64 to 66 atoms): 267 to 520 s each on 16 vCPUs (Intel Xeon).", "optB88-vdW single point on a slab, with a search for lower electronic states, 2 runs (64 to 66 atoms): 47 to 320 s each on 16 vCPUs (AMD EPYC).", "RPBE single point on a slab, with a search for lower electronic states, 2 runs (64 to 66 atoms): 60 to 355 s each on 16 vCPUs (Intel Xeon).", "rev-vdW-DF2 force constants of an adsorbate by finite differences in the DFT code (66 atoms): 205 s on 16 vCPUs (AMD EPYC)."]}